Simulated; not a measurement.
{"formula": "Bi2InCrO6", "space_group": "P2_1/c", "property": "a calculation that gave no result", "of": {"calculation": "magnetocrystalline anisotropy", "settings": {"functional": "r2SCAN", "self-consistent": false}}, "method": {"name": "magnetocrystalline anisotropy, for the crystal as relaxed in r²SCAN+U (U = 1 eV on Cr)", "program": "dft"}, "notes": ["The remaining notes are on the crystal's structure and ground state.", "In our tests on oxides, the gap in r²SCAN with a U missed measured ones by 0.5 eV on average, and was about as often too wide as too narrow.", "With spin–orbit coupling a gap in r²SCAN+U is usually too narrow, so it needn't be nearer the real one than the gap without.", "r²SCAN+U can choose the wrong magnetic order, or give one to a crystal that really has none."], "caution": "The crystal's structure or ground state is in some doubt; see the notes after the results.", "structure": {"cell": {"a": 5.473, "b": 5.841, "c": 9.632, "beta": 124.46}, "sites": [["Bi", "4e", 0.2348, 0.0469, 0.7448], ["In", "2a", 0, 0, 0], ["Cr", "2d", 0.5, 0, 0.5], ["O", "4e", 0.1452, 0.1785, 0.4554], ["O", "4e", 0.2692, 0.7047, 0.4443], ["O", "4e", 0.3722, 0.0371, 0.2605]], "relaxed_in": "r²SCAN+U (U = 1 eV on Cr)", "starting_structure": "a calculated one from the Alexandria database"}, "ground_state": {"method": "r²SCAN+U", "program": "dft", "energy_above_hull_meV_per_atom": 45, "magnetic_order": "ferromagnetic", "kind_of_order_is_decided_in_this_method": false}, "notes_on_the_results": {"notes": ["The anisotropy is not settled, since second variation comes out unstable, and self-consistent runs alone aren't made for an order of so low a symmetry. The finest k-mesh has 36 points, with a smearing of 0.05 eV. An unstable response may be the method's fault, or the calculated collinear order may be no minimum.", "The remaining notes are on the crystal's structure and ground state.", "The magnetic order is undecided, since the lowest states are too close to rank with confidence.", "The gap depends on the order: in r²SCAN+U and on the same k-points, another state, with opposed spins and no net moment, has a gap that is 0.30 eV wider."]}, "run_times": {"this_calculation": ["r²SCAN single point with force-theorem magnetic anisotropy, stopped by an error, 3 runs (20 atoms, 36 k-points, spin-polarised): 31 to 42 s each on 16 vCPUs (AMD EPYC), summing to 1.8 min.", "r²SCAN single point (20 atoms, 36 k-points, spin-polarised): 36 s on 4 vCPUs (AMD EPYC).", "pymatgen, Ewald sums of magnetic dipoles: 1 s on 4 vCPUs (AMD EPYC).", "Together these used 30 vCPU-minutes."]}}